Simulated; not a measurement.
{"material": "amorphous Ti₆₉Nb₁₉Bi₁₂ oxide", "nominal_atomic_percent": {"Bi": 3.95, "Nb": 6.26, "O": 67.05, "Ti": 22.73}, "how_its_cells_were_made": "The learned potential PET-MAD-S 1.6 cooled 6 melts of about 99 atoms (starting temperature 2900 to 3300 K) at 64 to 73 K/ps, with its pressure corrected to DFT's, to 45% of their starting temperature, and then to 300 K in a few ps. VASP, in r²SCAN+rVV10 without spin, then relaxed each glass's atoms and volume at 0 K. Springs kept the hot anions from pairing. So fast a quench leaves more disorder than a real glass has, and the composition may really crystallise or unmix.", "cell": "Number 3 of 6. One cell's values scatter about the glass's.", "atoms_in_the_cell": {"Bi": 4, "Nb": 6, "O": 67, "Ti": 23}, "structure": {"method": "A learned potential's quench, last relaxed in r²SCAN+rVV10 by our DFT code.", "cubic_cell_side_angstrom": 10.668, "positions_angstrom": {"Bi": [[6.17, 8.49, 7.65], [3.47, 7.77, 1.08], [7.5, 5.41, 4.85], [0.41, 5.43, 6.01]], "Nb": [[4.87, 3.27, 0.71], [0.84, 2.02, 7.43], [6.81, 1.69, 8.73], [7.16, 4.96, 8.12], [5.7, 8.46, 4.29], [4.21, 3.48, 6.38]], "O": [[2.52, 6.18, 10.35], [0.41, 10.52, 3.97], [8.45, 1.16, 10.08], [8.37, 5.61, 6.87], [3.73, 8.51, 3.63], [9.27, 0.7, 2.52], [2.95, 1.88, 6.79], [5.19, 2.0, 5.34], [10.25, 7.2, 9.79], [9.71, 8.77, 5.47], [6.24, 1.99, 0.37], [3.36, 7.42, 8.43], [5.81, 4.57, 9.79], [2.34, 9.71, 5.74], [3.99, 2.77, 2.36], [8.1, 6.35, 1.56], [3.14, 0.69, 4.16], [1.42, 7.96, 3.56], [1.81, 8.65, 10.46], [6.07, 4.2, 6.65], [8.63, 2.99, 1.22], [1.69, 4.07, 1.24], [1.31, 5.39, 3.96], [7.95, 5.76, 9.79], [6.9, 7.91, 5.7], [0.95, 8.3, 7.64], [1.14, 2.56, 3.29], [1.71, 0.39, 9.01], [9.47, 8.42, 2.64], [6.69, 1.75, 3.22], [3.46, 4.15, 4.9], [7.71, 8.26, 10.64], [8.51, 0.58, 5.02], [10.17, 2.4, 8.56], [0.35, 1.6, 0.58], [8.68, 9.37, 8.16], [6.03, 7.72, 2.42], [5.39, 10.38, 4.77], [4.51, 8.69, 6.24], [4.95, 6.61, 4.59], [0.15, 6.25, 1.55], [4.11, 10.59, 7.8], [2.43, 6.71, 5.9], [7.41, 9.33, 3.57], [1.16, 5.48, 8.51], [2.01, 2.85, 8.93], [9.52, 5.99, 4.36], [3.93, 1.27, 10.56], [7.85, 3.31, 8.81], [0.62, 3.33, 6.16], [10.11, 9.86, 10.52], [5.96, 4.51, 1.64], [10.34, 4.38, 10.33], [1.74, 10.49, 1.87], [5.8, 6.42, 8.13], [4.53, 9.22, 10.53], [5.06, 2.33, 8.42], [7.27, 10.3, 1.13], [4.84, 0.04, 2.16], [0.12, 0.38, 6.79], [8.11, 3.36, 5.03], [6.49, 10.54, 9.35], [3.72, 4.72, 7.71], [3.37, 5.69, 2.55], [5.06, 6.73, 0.04], [3.6, 4.1, 10.29], [7.18, 1.26, 7.03]], "Ti": [[2.78, 8.14, 6.87], [9.53, 6.0, 0.21], [3.92, 0.1, 5.97], [1.14, 10.37, 10.65], [7.22, 1.85, 5.17], [4.74, 1.27, 3.42], [3.21, 6.62, 4.08], [10.57, 6.94, 3.13], [2.07, 9.74, 3.79], [8.35, 9.84, 9.99], [2.24, 4.07, 2.89], [3.38, 1.32, 8.83], [4.22, 5.74, 9.19], [9.69, 2.56, 10.42], [6.57, 5.83, 0.51], [1.66, 4.37, 10.0], [7.68, 8.37, 1.88], [0.46, 1.15, 2.49], [1.31, 7.22, 9.22], [5.36, 10.63, 0.38], [7.77, 1.47, 1.72], [10.16, 9.39, 7.08], [9.18, 9.91, 4.07]]}}, "density": {"method": "The volume that VASP's r²SCAN+rVV10 gave after the learned potential's quench.", "known_error": "It was 4% from the measured density (root mean square) in 45 oxide glasses and dense films.", "g_per_cm3": 4.88}, "thermal_conductivity": {"method": "Calculated by the harmonic theory of Allen and Feldman, in r²SCAN+rVV10 without spin, by our plane-wave PAW DFT code. That relaxed the cell's atoms again at its volume, to 0.003 eV/Å, and found its force constants by perturbation theory, at 500 eV and Γ. They were interpolated to 4×4×4 wavevectors, with the long-ranged forces of the Born charges. A mode's diffusivity sums its couplings to the others by the heat flux, and we gave that sum's delta function a Gaussian's standard deviation of 1.2 meV, which is four spacings of the lower half of the modes. The modes have Bose–Einstein statistics, and the structure is frozen at every temperature. Anharmonicity, the long free paths of sound waves, any electrons' heat and a film's interfaces are left out.", "known_error": "It usually reads low, and it failed its check on films. For about 55 bulk oxide glasses at room temperature, it gave a median 0.8 of the measured value, and 0.65 to 1.1 for eight in ten. About a quarter of those were measured as diffusivities, which we multiplied by our own heat capacities. For 19 oxide and nitride films the median was 0.8 too, but that range was 0.5 to 1.6, and it predicted the changes between one laboratory's films no better than assuming none. In–Zn and In–Ga–Zn oxides read 0.45 to 0.75, and no oxide of Hf or Zr could be checked. Other temperatures are nearly unchecked, and the cold values can be much lower still, as Si₃N₄'s was at 100 K.", "at_300_k_w_per_m_k": 0.946, "along_x_y_and_z_at_300_k_w_per_m_k": [0.944, 0.929, 0.966], "by_temperature_w_per_m_k": {"100 K": 0.42, "150 K": 0.618, "200 K": 0.764, "250 K": 0.87, "300 K": 0.946, "400 K": 1.04, "500 K": 1.1, "600 K": 1.13}}, "dielectric_response": {"method": "Perturbation theory in r²SCAN+rVV10 by our DFT code, on a shifted 2×2×2 mesh, with the ions' part from the harmonic modes at Γ. One soft mode can dominate that part in a cell.", "known_error": "These weren't themselves checked against measurements. In 356 oxide cells both constants were a median 2% above those of a method in VASP, whose static constant erred by about 25% against measured oxides. That one was 1.6 to 1.8 times too high for five of nine films with much La or Zr, and only 0.4 to 0.6 of the four highest measured constants, those of Nb₂O₅, SrTa₂O₆, LaLuO₃ and a bismuth borate.", "electronic_dielectric_constant": 5.5, "static_dielectric_constant": 27.3, "mean_born_charges_e": {"Bi": 4.71, "Nb": 6.2, "O": -2.65, "Ti": 5.29}}, "run_times": ["r²SCAN+rVV10 relaxation, perturbation theory with a field and Allen–Feldman sums in our DFT code (100 atoms): 630 s on 16 vCPUs (AMD EPYC)."]}